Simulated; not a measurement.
{"formula": "PbSnTeO6", "space_group": "P-31c", "property": "relaxed structure and formation energy", "method": {"name": "r²SCAN", "program": "dft", "known_error": "On oxides and halides in our tests, it missed measured formation enthalpies by 0.07 eV per atom and volumes by 1% on average. Its competing phases and elements may have used any of our builds. Put on one zero, their energies agreed within 0.13 meV per atom in nine of ten, but about one magnetic run in fifty ended in another state."}, "notes": ["A learned potential took the relaxation's first steps, and DFT finished it. No distortion of lower symmetry was looked for, except any that an order of spins or orbitals brings, so the crystal may be unstable against one.", "The values with spin–orbit coupling rest on a further run, with no atom moved. All the others leave it out. In our tests on four compounds of Pb, formation energies lay 0.12 eV per atom below measured enthalpies on average without the coupling, and 0.03 below with it.", "The hull is built from a list of measured and predicted phases of these elements, in the same method. Most of those were relaxed by a learned potential and then loosely by DFT, which in a few left the potential's cell as it was.", "Without spin–orbit coupling, which lowers free atoms of Tl, Pb, Bi and Po, the cohesive energy is too high.", "Our list of phases has no other structure of this formula, so none was compared.", "The gap in r²SCAN is typically 20 to 30% too narrow, by our tests.", "With spin–orbit coupling a gap in r²SCAN is usually too narrow, so it needn't be nearer the real one than the gap without."], "values": {"formation_energy_eV_per_atom": -1.432, "energy_above_hull_meV_per_atom": 0, "cohesive_energy_eV_per_atom": 4.25, "band_gap_eV": 2.5, "gap_is_direct": false, "least_direct_gap_eV": 2.87, "density_g_per_cm3": 6.86, "volume_Å3_per_atom": 14.78, "magnetic_order": "none", "formation_energy_with_spin_orbit_eV_per_atom": -1.381, "band_gap_with_spin_orbit_eV": 2.39, "least_direct_gap_with_spin_orbit_eV": 2.77, "dimensions_of_bonding": 3, "is_polar": false, "nearest_neighbours_Å": {"Te–O": 1.94, "Sn–O": 2.07, "Pb–O": 2.57}, "neighbours": {"Pb": "6 O at 2.57 Å [PbO₆ octahedron, angles 86 to 94°]", "Sn": "6 O at 2.07 Å [SnO₆ octahedron, angles 76 to 96°]", "Te": "6 O at 1.94 Å [TeO₆ octahedron, angles 82 to 96°]", "O": "1 Te at 1.94 Å, 1 Sn at 2.07 Å (Te–O–Sn 101°) and 1 Pb at 2.57 Å"}, "lowest_mixture_of_other_formulas": [{"formula": "PbTeO4", "space_group": "C2/c", "share_of_atoms": 0.667, "formation_energy_eV_per_atom": -1.194, "structure_is_from": "OQMD"}, {"formula": "SnO2", "space_group": "P4_2/mnm", "share_of_atoms": 0.333, "formation_energy_eV_per_atom": -1.869, "structure_is_from": "the Materials Project"}], "energy_above_that_mixture_meV_per_atom": -13}, "structure": {"cell": {"a": 5.348, "c": 10.741}, "sites": [["Pb", "2b", 0, 0, 0], ["Sn", "2c", "1/3", "2/3", 0.25], ["Te", "2d", "2/3", "1/3", 0.25], ["O", "12i", 0.0184, 0.3869, 0.6477]], "relaxed_in": "r²SCAN", "before_relaxation": {"source": "a calculated one from the Alexandria database", "space_group": "P-31c", "cell": {"a": 5.417, "c": 10.852}, "sites": [["Pb", "2b", 0, 0, 0], ["Sn", "2c", "1/3", "2/3", 0.25], ["Te", "2d", "2/3", "1/3", 0.25], ["O", "12i", 0.0184, 0.3868, 0.6469]]}}, "notes_on_the_results": {"notes": ["Through its 6 O, Pb shares corners with 6 Sn and 6 Te. Through its 6 O, Sn shares edges with 3 Te, and corners with 6 Pb. Through its 6 O, Te shares edges with 3 Sn, and corners with 6 Pb.", "The formation energy is relative to fcc Pb, grey Sn, trigonal Te and O₂ molecules.", "The relaxed crystal is itself among the listed phases, one from Alexandria.", "No moments survive from a start with parallel spins.", "The band gap is indirect, from a point near k = (0.33, 0.33, 0.34) to Γ. The least direct gap lies at Γ. Here k is in the reciprocal axes of the conventional cell."]}, "run_times": {"relaxation_and_ground_state": ["The learned potential PET-MAD, first guess at the structure, which DFT may not use (18 atoms): 12 s on 4 vCPUs (AMD EPYC).", "r²SCAN single point, 3 runs (18 atoms): from 8 s (32 k-points) to 16 s (48 k-points, spin-polarised) on 4 vCPUs, summing to 33 s.", "r²SCAN relaxation (18 atoms, 48 k-points, 6 steps): 10 s on 4 vCPUs (AMD EPYC 9R45).", "r²SCAN single point with band energies, 3 runs (18 atoms, 48 k-points): from 10 s (bands at 15 k-points) to 16 s (bands at 36 k-points) on 4 vCPUs (Intel Xeon), summing to 39 s.", "r²SCAN+SOC single point with band energies (18 atoms, 32 k-points, bands at 10 k-points): 28 s on 4 vCPUs (Intel Xeon 6975P-C).", "r²SCAN+SOC single point with band energies (18 atoms, 32 k-points, with a search for the band edges over many further k-points): 3 s on one H100 GPU.", "Together these used 8.1 vCPU-minutes and 3 s of an H100."]}}